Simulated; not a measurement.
{"formula": "Lu3TaO7", "space_group": "C222_1", "property": "Raman spectrum", "method": {"name": "harmonic modes at Γ, from force constants, Born charges and Raman tensors by perturbation theory in r²SCAN, with Placzek's formula for a powder's areas at 532 nm and 300 K, off resonance", "program": "The DFT code, with our own scripts for the modes, their symmetries and their areas", "known_error": "In our tests on 40 insulators, half of 110 measured Raman lines were met within 1.4%, and nine in ten within 7%; the line of largest area was the one that is measured strongest in 8 of 10 crystals (whose spectra we took from memory), and no efficiency was set against a measured one."}, "notes": ["Strongest means of largest area. Widths aren't calculated, and a narrow line may stand taller.", "Only a few kinds of bond are examined in naming a mode's motion, so it may also stretch others.", "Polar modes are given at their transverse frequencies, with only the Raman area that is scattered within about 15 cm⁻¹ of those. Their longitudinal and oblique waves scatter at other frequencies, and are left out of the lines, the total and the shares.", "Wavevectors q are in the reciprocal axes of the conventional cell. After ≡ comes the shortest equivalent one.", "The values leave out spin–orbit coupling.", "The remaining notes are on the crystal's structure and ground state.", "In a wide-gap oxide of Ti, V, Nb, Ta, Mo or W, the gap in r²SCAN is typically 0 to 15% below the measured edge of absorption, by our tests.", "With spin–orbit coupling a gap in r²SCAN is usually too narrow, so it needn't be nearer the real one than the gap without."], "caution": "Some of these results are doubtful; see the notes after them.", "structure": {"cell": {"a": 7.437, "b": 10.325, "c": 7.306}, "sites": [["Lu", "4a", 0.0393, 0, 0], ["Lu", "8c", 0.2321, 0.2675, 0.7595], ["Ta", "4a", 0.5028, 0, 0], ["O", "4b", 0, 0.1291, 0.25], ["O", "4b", 0, 0.5727, 0.25], ["O", "4b", 0, 0.8596, 0.25], ["O", "8c", 0.1794, 0.3698, 0.0477], ["O", "8c", 0.2075, 0.3763, 0.475]], "relaxed_in": "r²SCAN", "starting_structure": "a calculated one from the Materials Project"}, "values": {"lines_allowed_by_symmetry": 63, "strongest_line_cm-1": 813, "strongest_line_percent_of_area": 28, "strongest_line_efficiency_1e-9_per_cm_per_sr": 170, "total_efficiency_1e-9_per_cm_per_sr": 590, "lines": [{"frequency_cm-1": 66, "symmetry": "B1", "area_percent_of_strongest": 3, "kinetic_energy_and_motion": "Lu 83%"}, {"frequency_cm-1": 79, "symmetry": "B2", "area_percent_of_strongest": "<1", "kinetic_energy_and_motion": "Lu 72%, Ta 21%"}, {"frequency_cm-1": 83, "symmetry": "A", "area_percent_of_strongest": 6, "kinetic_energy_and_motion": "Lu 91%"}, {"frequency_cm-1": 87, "symmetry": "B3", "area_percent_of_strongest": "<1", "kinetic_energy_and_motion": "Lu 87%"}, {"frequency_cm-1": 89, "symmetry": "B1", "area_percent_of_strongest": 5, "kinetic_energy_and_motion": "Ta 52%, Lu 28%, O 20%"}, {"frequency_cm-1": 94, "symmetry": "A", "area_percent_of_strongest": 23, "kinetic_energy_and_motion": "Lu 78%, Ta 20%"}, {"frequency_cm-1": 99, "symmetry": "B1", "area_percent_of_strongest": "<1", "kinetic_energy_and_motion": "Lu 93%"}, {"frequency_cm-1": 114, "symmetry": "B1", "area_percent_of_strongest": 3, "kinetic_energy_and_motion": "Lu 80%, O 19%"}, {"frequency_cm-1": 116, "symmetry": "B3", "area_percent_of_strongest": "<1", "kinetic_energy_and_motion": "Lu 89%"}, {"frequency_cm-1": 120, "symmetry": "B2", "area_percent_of_strongest": 1, "kinetic_energy_and_motion": "Lu 57%, O 39%"}, {"frequency_cm-1": 124, "symmetry": "B1", "area_percent_of_strongest": 2, "kinetic_energy_and_motion": "Lu 84%"}, {"frequency_cm-1": 130, "symmetry": "A", "area_percent_of_strongest": 5, "kinetic_energy_and_motion": "Lu 97%"}, {"frequency_cm-1": 134, "symmetry": "B1", "area_percent_of_strongest": 1, "kinetic_energy_and_motion": "Ta 37%, O 31%, Lu 31%"}, {"frequency_cm-1": 150, "symmetry": "A", "area_percent_of_strongest": 7, "kinetic_energy_and_motion": "Ta 52%, Lu 25%, O 22%"}, {"frequency_cm-1": 151, "symmetry": "B2", "area_percent_of_strongest": 3, "kinetic_energy_and_motion": "Lu 93%"}, {"frequency_cm-1": 152, "symmetry": "B1", "area_percent_of_strongest": 11, "kinetic_energy_and_motion": "Ta 49%, O 35%, Lu 16%"}, {"frequency_cm-1": 160, "symmetry": "B3", "area_percent_of_strongest": 3, "kinetic_energy_and_motion": "Lu 90%"}, {"frequency_cm-1": 169, "symmetry": "A", "area_percent_of_strongest": 6, "kinetic_energy_and_motion": "Lu 96%"}, {"frequency_cm-1": 172, "symmetry": "B2", "area_percent_of_strongest": "<1", "kinetic_energy_and_motion": "Lu 72%, O 26%"}, {"frequency_cm-1": 172, "symmetry": "B3", "area_percent_of_strongest": "<1", "kinetic_energy_and_motion": "Lu 45%, O 29%, Ta 26%"}, {"frequency_cm-1": 195, "symmetry": "B2", "area_percent_of_strongest": "<1", "kinetic_energy_and_motion": "Lu 51%, Ta 28%, O 21%"}, {"frequency_cm-1": 200, "symmetry": "B2", "area_percent_of_strongest": "<1", "kinetic_energy_and_motion": "Ta 67%, O 25%"}, {"frequency_cm-1": 217, "symmetry": "B2", "area_percent_of_strongest": "<1", "kinetic_energy_and_motion": "Lu 65%, O 25%"}, {"frequency_cm-1": 231, "symmetry": "B1", "area_percent_of_strongest": 4, "kinetic_energy_and_motion": "O 87%"}, {"frequency_cm-1": 247, "symmetry": "B1", "area_percent_of_strongest": 2, "kinetic_energy_and_motion": "O 92%"}, {"frequency_cm-1": 251, "symmetry": "B3", "area_percent_of_strongest": 2, "kinetic_energy_and_motion": "O 90%"}, {"frequency_cm-1": 267, "symmetry": "A", "area_percent_of_strongest": 2, "kinetic_energy_and_motion": "O 86%"}, {"frequency_cm-1": 287, "symmetry": "B2", "area_percent_of_strongest": 4, "kinetic_energy_and_motion": "O 88%"}, {"frequency_cm-1": 287, "symmetry": "B1", "area_percent_of_strongest": 13, "kinetic_energy_and_motion": "O 98%"}, {"frequency_cm-1": 294, "symmetry": "B2", "area_percent_of_strongest": 2, "kinetic_energy_and_motion": "O 90%"}, {"frequency_cm-1": 298, "symmetry": "B3", "area_percent_of_strongest": "<1", "kinetic_energy_and_motion": "O 89%"}, {"frequency_cm-1": 307, "symmetry": "B3", "area_percent_of_strongest": "<1", "kinetic_energy_and_motion": "O 86%"}, {"frequency_cm-1": 309, "symmetry": "B1", "area_percent_of_strongest": 3, "kinetic_energy_and_motion": "O 95%"}, {"frequency_cm-1": 311, "symmetry": "A", "area_percent_of_strongest": 16, "kinetic_energy_and_motion": "O 87%"}, {"frequency_cm-1": 320, "symmetry": "A", "area_percent_of_strongest": 9, "kinetic_energy_and_motion": "O 95%"}, {"frequency_cm-1": 330, "symmetry": "A", "area_percent_of_strongest": 14, "kinetic_energy_and_motion": "O 97%"}, {"frequency_cm-1": 339, "symmetry": "B3", "area_percent_of_strongest": 1, "kinetic_energy_and_motion": "O 93%"}, {"frequency_cm-1": 358, "symmetry": "B3", "area_percent_of_strongest": 38, "kinetic_energy_and_motion": "O 100%"}, {"frequency_cm-1": 368, "symmetry": "B1", "area_percent_of_strongest": 1, "kinetic_energy_and_motion": "O 97%"}, {"frequency_cm-1": 381, "symmetry": "B2", "area_percent_of_strongest": 8, "kinetic_energy_and_motion": "O 95%"}, {"frequency_cm-1": 395, "symmetry": "B2", "area_percent_of_strongest": 3, "kinetic_energy_and_motion": "O 75%, Ta 23%"}, {"frequency_cm-1": 399, "symmetry": "B3", "area_percent_of_strongest": 3, "kinetic_energy_and_motion": "O 97%"}, {"frequency_cm-1": 401, "symmetry": "B1", "area_percent_of_strongest": 3, "kinetic_energy_and_motion": "O 99%"}, {"frequency_cm-1": 413, "symmetry": "B2", "area_percent_of_strongest": "<1", "kinetic_energy_and_motion": "O 97%"}, {"frequency_cm-1": 435, "symmetry": "B3", "area_percent_of_strongest": "<1", "kinetic_energy_and_motion": "O 95%"}, {"frequency_cm-1": 436, "symmetry": "A", "area_percent_of_strongest": 12, "kinetic_energy_and_motion": "O 99%"}, {"frequency_cm-1": 464, "symmetry": "A", "area_percent_of_strongest": 9, "kinetic_energy_and_motion": "O 100%"}, {"frequency_cm-1": 480, "symmetry": "B2", "area_percent_of_strongest": "<1", "kinetic_energy_and_motion": "O 97%"}, {"frequency_cm-1": 481, "symmetry": "B1", "area_percent_of_strongest": "<1", "kinetic_energy_and_motion": "O 99%"}, {"frequency_cm-1": 489, "symmetry": "B1", "area_percent_of_strongest": 1, "kinetic_energy_and_motion": "O 100%"}, {"frequency_cm-1": 493, "symmetry": "B3", "area_percent_of_strongest": "<1", "kinetic_energy_and_motion": "O 99%"}, {"frequency_cm-1": 524, "symmetry": "B3", "area_percent_of_strongest": "<1", "kinetic_energy_and_motion": "O 99%"}, {"frequency_cm-1": 536, "symmetry": "B1", "area_percent_of_strongest": 1, "kinetic_energy_and_motion": "O 97%; stretches Ta–O"}, {"frequency_cm-1": 545, "symmetry": "A", "area_percent_of_strongest": 3, "kinetic_energy_and_motion": "O 100%"}, {"frequency_cm-1": 580, "symmetry": "A", "area_percent_of_strongest": 8, "kinetic_energy_and_motion": "O 98%; stretches Ta–O"}, {"frequency_cm-1": 591, "symmetry": "B2", "area_percent_of_strongest": "<1", "kinetic_energy_and_motion": "O 97%; stretches Ta–O"}, {"frequency_cm-1": 633, "symmetry": "B3", "area_percent_of_strongest": "<1", "kinetic_energy_and_motion": "O 99%; stretches Ta–O"}, {"frequency_cm-1": 691, "symmetry": "B2", "area_percent_of_strongest": "<1", "kinetic_energy_and_motion": "O 98%; stretches Ta–O"}, {"frequency_cm-1": 697, "symmetry": "B1", "area_percent_of_strongest": "<1", "kinetic_energy_and_motion": "O 99%; stretches Ta–O"}, {"frequency_cm-1": 710, "symmetry": "B3", "area_percent_of_strongest": "<1", "kinetic_energy_and_motion": "O 99%; stretches Ta–O"}, {"frequency_cm-1": 738, "symmetry": "B1", "area_percent_of_strongest": 3, "kinetic_energy_and_motion": "O 99%; stretches Ta–O"}, {"frequency_cm-1": 813, "symmetry": "A", "area_percent_of_strongest": 100, "kinetic_energy_and_motion": "O 100%; stretches Ta–O"}, {"frequency_cm-1": 912, "symmetry": "B3", "area_percent_of_strongest": "<1", "kinetic_energy_and_motion": "O 100%; stretches Ta–O"}], "optical_modes_by_where_symmetry_allows_them": {"Raman": "14A", "Raman and infrared": "18B1 + 15B2 + 16B3"}, "mean_electronic_permittivity": 4.28}, "ground_state": {"method": "r²SCAN", "program": "dft", "energy_above_hull_meV_per_atom": 14, "magnetic_order": "none"}, "notes_on_the_results": {"notes": ["In the vibration at 813 cm⁻¹, with the largest move of an atom taken as 0.1 Å, the first-order changes of length include +0.01 to +0.10 Å for Ta–O (1.91 to 2.03 Å long, and changing most at 1.91) and −0.09 to 0.00 Å for Lu–O (2.17 to 2.39 Å long, and changing most at 2.20).", "For the three strongest lines, the sites with at least 15% of the kinetic energy are: O4 (69%) and O5 (29%) in the A line at 813 cm⁻¹; O4 (42%), O5 (37%) and O3 (16%) in the B3 line at 358 cm⁻¹; Lu1 (74%) and Ta (20%) in the A line at 94 cm⁻¹. An element's sites are numbered in the structure's order.", "Its harmonic spectrum, by frozen waves, has a mode of 12i cm⁻¹ at the zone-boundary point q = (1, 0, 0) ≡ (0, 1, 0), so the crystal may distort at 0 K, and all of this is for the undistorted structure.", "The remaining notes are on the crystal's structure and ground state.", "Another structure of this formula, one built by analogy with a form of Er₃TaO₇, in space group P-1, lies 6 meV per atom below the crystal."]}, "run_times": {"this_property": ["r²SCAN DFPT Γ-point phonons, permittivity and Born charges with their ground state (22 atoms, 36 k-points, further k-points of its own for the field's response): 1.8 min on 16 vCPUs (AMD EPYC).", "r²SCAN DFPT Raman tensors and χ⁽²⁾ with their ground state (22 atoms, 3×3×3 k-mesh, 100-point k-mesh for the density and further k-points of its own for the field's response): 3.3 min on 16 vCPUs (AMD EPYC).", "Together these used 81 vCPU-minutes."]}}